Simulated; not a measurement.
{"formula": "ScMn6Al6", "space_group": "Imm2", "property": "orbital make-up of the electronic states", "method": {"name": "r²SCAN, with Löwdin's projections of the states", "program": "our DFT code", "known_error": "In our tests on 61 crystals, our DFT code and VASP agreed within 0.05 eV on a centre and 1 point on a share nine times in ten, but another choice of orbitals often changes a share by 10 to 60% of itself, and typically moves a centre by 0.1 eV, or by 0.3 for an early metal's d and 0.7 for a metal's p."}, "notes": ["Our DFT code projects the states on free atoms' orbitals, made orthogonal by Löwdin's method, and our own script averages over energy, so counts and shares are approximate.", "A shell's centre is the mean energy of the middle 80% of its filled states, over all its element's atoms, and its marks are the means around their 10% and 90% points. Its count includes its share of the bonds, so a formally empty shell has one too.", "Energies are from the Fermi level, and states are counted down to −12 eV, or −17 for Sc 3d and Al 3p. A shell may have gaps between its marks, so its centre is a mean and needn't be a level. Weight in a distant band can pull a mark far out, and the centre too.", "Densities of states are of both spins, and are converged to about 5%, except beside narrow peaks and in dips. Those at the Fermi level are averaged over about 0.1 eV, so beside a steep edge they take in its tail.", "The rest of the states lies in shells that aren't named, such as most elements' outer s, or in no orbital, as between the atoms. Most metals' empty p shells aren't projected on, so their neighbours' counts and shares take in part of that weight.", "The d shell of Sc is wide enough to take in part of the neighbours' states, so its weight in the filled states and at the Fermi level can be too high.", "The remaining notes are on the crystal's structure and ground state.", "r²SCAN can give a metal moments that are too large, or that the real one lacks, and can choose the wrong order.", "r²SCAN's large moments on Mn made several metals' volumes over 5% too large in our tests."], "structure": {"cell": {"a": 8.653, "b": 8.92, "c": 5.079}, "sites": [["Sc", "2a", 0, 0, 0], ["Mn", "4c", 0.2384, 0, 0.4875], ["Mn", "8e", 0.2491, 0.2548, 0.7582], ["Al", "4c", 0.3388, 0, 0.9716], ["Al", "4d", 0, 0.1824, 0.5105], ["Al", "4d", 0, 0.3477, 0.0245]], "relaxed_in": "r²SCAN", "starting_structure": "a calculated one from the Alexandria database"}, "values": {"filled_shells": {"Sc 3d": {"electrons_per_atom": 1.9, "centre_eV": -1.87, "lower_mark_eV": -5.0, "upper_mark_eV": -0.4}, "Mn 3d": {"electrons_per_atom": 5.7, "centre_eV": -2.74, "lower_mark_eV": -4.3, "upper_mark_eV": -0.8}, "Al 3p": {"electrons_per_atom": 2.4, "centre_eV": -3.31, "lower_mark_eV": -7.1, "upper_mark_eV": -0.8}}, "states_at_the_fermi_level_per_eV_per_atom": 0.46, "mean_states_per_eV_per_atom_in_ranges_from_the_fermi_level": {"−1.5 to 0 eV": 0.64, "−0.3 to 0 eV": 0.48, "0 to 0.3 eV": 0.43, "0 to 1.5 eV": 0.76}, "shares_at_the_fermi_level_percent": {"Mn 3d": 57, "Al 3p": 22, "Sc 3d": 10, "the rest": 10}, "states_at_the_fermi_level_per_eV_per_atom_of_its_element": {"Sc 3d": 0.61, "Mn 3d": 0.57, "Al 3p": 0.22}}, "ground_state": {"method": "r²SCAN", "program": "our DFT code", "energy_above_hull_meV_per_atom": 51, "magnetic_order": "antiferromagnetic"}, "notes_on_the_results": {"notes": ["Within 1.5 eV of the Fermi level the density of states, per eV and atom and averaged over about 0.1 eV, is highest (1.07) at +1.10 eV. Within 1.5 eV of the Fermi level it is lowest (0.39) at +0.25 eV.", "The remaining notes are on the crystal's structure and ground state.", "The crystal's relaxation began in space group Immm with 13 atoms in the primitive cell, and didn't keep that symmetry."]}, "run_times": {"this_property": ["Our DFT code, r²SCAN single point with density of states (26 atoms, 112 k-points, 832-point k-mesh for the density of states, spin-polarised): 3.6 min on 16 vCPUs (AMD EPYC)."]}}